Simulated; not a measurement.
{"material": "amorphous SiO₂/largely crystalline HfO₂ with an oxide layer of 50% In and 50% Zr", "family": "dipole layers between amorphous silica and largely crystalline hafnia", "design": {"dopant": "Zr", "codopant": "In", "share": 50}, "added_cations_1e14_per_cm2": {"In": 3.63, "Zr": 3.63}, "method": "Learned potentials made this structure. NEP89 quenched the two films, and PET-MAD relaxed them, and then, with every mass set to 25 u, melted the middle of the stack at 5000 K, held it at 3200 K for 4.5 ps, cooled it to 1400 K in 9 ps and then to 100 K, and relaxed it. r²SCAN at 500 eV (PAW, Γ point, dipole correction) then relaxed it for up to 12 steps, towards 0.12 eV/Å. Atoms tagged 0 stayed where the potentials put them, and those tagged 2 moved as one body. The undoped stacks' and crystalline oxides' values were calculated beforehand in the DFT code, with the same PAW files. A threshold shift is the vacuum step of a blank, which is the same stack with a layer of HfO₂, less this stack's.", "check_against_measurements": "This method missed its check: for six elements, differences between mean shifts were 0.32 V off, where 0.25 was allowed and predicting no change gives 0.44. That supports a large change's direction, and not its size. The other quantities are unchecked. No measured shift was compared for In. No measured shift was compared for Zr.", "limits": "There is no silicon channel, gate metal or fixed charge, and the layer was put at the interface by hand. The potentials have no explicit long-range electrostatics. PET-MAD's energies favour large dipoles more than r²SCAN's do, so it probably exaggerates differences between layers. The slab's free faces can set its gap. The melt's height is fixed by an assumed volume for each oxide, which the added thickness mostly repeats.", "note": "This is one small glass. Its step scatters from glass to glass by 0.6 to 1.2 V, depending on the layer, so only the mean of many is a prediction. A state's shares are as the DFT code divides it among the atoms, and another division would give other shares.", "zero_of_the_shifts": "The blank only adds HfO₂ to HfO₂, which should shift nothing, yet its vacuum step lies 0.26 ± 0.05 V from that of the stack with no layer, for an unknown cause. So the zero of these shifts is unsure by about that much, and those from the blank were mostly more negative than the measured ones. This layer's mean shift is negative from the blank and positive from the stack with no layer, so the calculation doesn't show which way it moves a threshold.", "threshold_shift_of_all_cells_V": {"mean": -0.121, "standard_error": 0.066, "cells": 128, "mean_from_the_stack_with_no_layer": 0.144}, "r2SCAN": {"vacuum_step_hafnia_less_silica_eV": -2.031, "slab_gap_eV": 3.159, "highest_filled_state_shares": {"O": 0.96, "Si": 0.03, "Hf": 0.0, "In": 0.0, "Zr": 0.0}, "lowest_empty_state_shares": {"O": 0.52, "Si": 0.03, "Hf": 0.02, "In": 0.41, "Zr": 0.02}, "threshold_shift_V": 0.635, "largest_force_left_eV_per_angstrom": 0.227, "dopants": {"In": {"effective_coordination_number": 4.59, "oxygen_bond_angstrom": 2.116, "share_of_its_oxygens_on_Si": 0.38, "share_of_its_oxygens_on_Hf": 0.46}, "Zr": {"effective_coordination_number": 5.63, "oxygen_bond_angstrom": 2.098, "share_of_its_oxygens_on_Si": 0.1, "share_of_its_oxygens_on_Hf": 0.8}}, "Si_O_Si_bridges": 43, "oxygens_on_one_Si": 10, "O_O_bonds": 0}, "structure_from_the_learned_potentials": {"cell_angstrom": [10.5, 10.5, 29.0], "elements": "O O Si O Si O O O O O Si Si O O O O O O O Si O O Si O O O O O Si O O O O Si O Si O Si O O Si O O O Si O O O Si O Si Si Si Si Si O O O O O O O O O Si Si Si Si O Si O Si O O O Hf O O O O O O O Hf Hf O O O O O Hf Hf O O O O O O Hf Hf O O Hf O Hf O O Hf Hf O Hf Hf O O Hf O Hf O O Hf O O O O O O Hf O Hf O O Hf O O O Hf O Hf Hf O O Hf Hf O In O O O Zr O O Zr Zr O O O O In O Zr O O In O In O", "tags": "1110110010000111110001001100101010111010100110110100000000110000011111112122121211122221112122111121111112211221122212222121222211221112112221121111111111111111111111", "positions_angstrom": [[0.279, 3.076, 11.81], [10.275, 3.869, 9.21], [2.178, 0.558, 9.369], [2.556, 7.418, 8.607], [0.868, 3.304, 10.317], [9.05, 1.862, 13.52], [2.048, 0.667, 7.78], [3.734, 3.728, 5.846], [1.536, 9.605, 9.733], [0.396, 8.59, 7.562], [4.088, 7.032, 8.257], [5.14, 9.681, 6.728], [4.251, 5.845, 7.169], [2.855, 8.835, 13.341], [4.738, 7.788, 11.835], [7.289, 4.541, 12.442], [0.441, 7.233, 9.966], [1.207, 5.666, 12.16], [7.866, 5.01, 7.458], [4.957, 4.532, 6.531], [5.914, 10.472, 7.929], [8.184, 0.016, 9.251], [1.022, 4.642, 8.42], [4.654, 8.32, 7.467], [6.226, 1.441, 10.332], [6.251, 8.902, 10.015], [7.579, 8.41, 7.758], [7.849, 2.363, 8.197], [9.834, 1.752, 12.068], [9.134, 9.117, 5.686], [0.131, 0.393, 12.022], [1.551, 3.405, 7.508], [7.237, 4.298, 9.832], [1.189, 8.236, 8.911], [4.825, 10.393, 12.127], [0.048, 6.568, 11.43], [9.168, 6.481, 18.059], [7.139, 3.821, 8.277], [2.802, 1.648, 13.909], [9.204, 5.132, 5.314], [1.798, 5.109, 13.582], [6.347, 9.361, 5.652], [3.873, 10.435, 6.055], [1.947, 4.509, 9.798], [5.753, 7.494, 10.637], [7.524, 7.031, 5.571], [7.047, 6.674, 11.036], [1.423, 1.824, 9.983], [2.306, 0.413, 6.196], [3.725, 0.607, 9.843], [7.704, 5.474, 5.909], [7.001, 9.549, 8.752], [0.225, 5.644, 5.702], [2.143, 3.384, 5.966], [7.676, 8.526, 6.133], [5.615, 3.677, 7.748], [6.231, 4.824, 5.502], [2.024, 1.841, 5.463], [4.941, 6.633, 9.537], [8.682, 1.944, 10.904], [0.423, 7.21, 5.246], [0.58, 5.734, 7.296], [1.295, 9.807, 5.531], [1.266, 4.502, 5.138], [0.193, 8.676, 5.971], [3.828, 2.74, 13.294], [7.751, 5.223, 11.079], [7.736, 1.521, 9.657], [9.327, 5.558, 11.101], [4.775, 1.054, 10.987], [3.134, 4.197, 13.302], [4.413, 8.99, 12.865], [9.177, 6.978, 22.028], [2.537, 7.969, 18.893], [7.428, 9.73, 23.801], [5.68, 8.441, 23.422], [3.88, 0.133, 20.119], [2.182, 4.458, 21.838], [9.185, 9.095, 14.907], [3.931, 2.048, 23.86], [5.73, 5.419, 18.157], [0.759, 4.204, 14.466], [9.797, 3.691, 17.696], [9.184, 3.199, 23.426], [0.429, 0.614, 22.327], [5.685, 4.449, 21.841], [0.433, 2.048, 23.855], [2.0, 0.337, 18.006], [0.406, 0.536, 20.148], [5.644, 2.666, 18.15], [9.178, 8.442, 23.42], [9.101, 9.974, 19.678], [3.925, 9.732, 23.796], [7.429, 7.29, 23.848], [3.887, 5.565, 20.171], [3.982, 3.017, 20.001], [5.318, 10.399, 17.941], [0.453, 5.686, 20.142], [7.429, 5.859, 22.322], [9.147, 7.443, 15.988], [7.661, 3.201, 19.757], [7.683, 8.587, 19.462], [5.842, 9.696, 19.71], [0.327, 3.146, 19.958], [1.977, 9.695, 19.683], [3.926, 7.292, 23.848], [3.929, 4.487, 23.793], [2.221, 4.188, 19.754], [2.468, 8.11, 15.369], [0.425, 9.733, 23.792], [3.928, 5.861, 22.322], [7.161, 6.894, 18.533], [7.486, 5.69, 20.16], [7.433, 2.046, 23.862], [3.93, 0.614, 22.334], [0.431, 4.488, 23.789], [3.966, 6.565, 18.315], [5.683, 9.7, 21.843], [2.18, 6.98, 22.024], [5.684, 3.196, 23.428], [2.182, 1.728, 22.039], [1.198, 9.762, 15.056], [5.679, 6.974, 22.031], [5.379, 8.798, 14.155], [2.177, 9.704, 21.838], [9.182, 4.453, 21.838], [2.182, 3.2, 23.424], [5.682, 1.725, 22.046], [2.276, 0.892, 15.634], [9.326, 0.409, 17.912], [9.18, 1.728, 22.042], [7.431, 0.611, 22.335], [7.378, 0.448, 20.236], [3.605, 9.84, 15.839], [0.279, 1.764, 16.082], [2.178, 8.444, 23.417], [4.094, 7.455, 16.505], [5.836, 4.014, 19.688], [0.428, 5.863, 22.316], [7.434, 4.486, 23.796], [9.173, 9.703, 21.841], [9.204, 4.358, 19.656], [0.704, 6.926, 18.507], [0.43, 7.292, 23.844], [8.979, 0.497, 15.682], [10.131, 7.716, 12.462], [0.161, 8.596, 19.497], [9.026, 5.656, 15.276], [5.552, 9.208, 16.073], [6.854, 0.318, 15.715], [2.178, 2.801, 18.251], [3.902, 1.613, 18.466], [9.717, 3.827, 15.644], [2.193, 5.502, 18.146], [4.248, 2.386, 11.759], [0.67, 7.557, 16.554], [2.206, 6.397, 14.466], [5.945, 2.156, 16.172], [7.835, 2.938, 15.53], [0.364, 1.873, 18.304], [3.862, 1.879, 16.436], [5.351, 7.839, 19.106], [0.571, 9.319, 13.135], [5.286, 2.696, 14.135], [7.236, 2.89, 13.457], [7.208, 7.862, 16.691]]}, "structure_after_r2SCAN": {"cell_angstrom": [10.5, 10.5, 29.0], "elements": "O O Si O Si O O O O O Si Si O O O O O O O Si O O Si O O O O O Si O O O O Si O Si O Si O O Si O O O Si O O O Si O Si Si Si Si Si O O O O O O O O O Si Si Si Si O Si O Si O O O Hf O O O O O O O Hf Hf O O O O O Hf Hf O O O O O O Hf Hf O O Hf O Hf O O Hf Hf O Hf Hf O O Hf O Hf O O Hf O O O O O O Hf O Hf O O Hf O O O Hf O Hf Hf O O Hf Hf O In O O O Zr O O Zr Zr O O O O In O Zr O O In O In O", "tags": "1110110010000111110001001100101010111010100110110100000000110000011111112122121211122221112122111121111112211221122212222121222211221112112221121111111111111111111111", "positions_angstrom": [[0.241, 3.158, 11.802], [10.262, 3.877, 9.191], [2.161, 0.584, 9.368], [2.556, 7.418, 8.607], [0.85, 3.338, 10.307], [8.934, 1.823, 13.427], [2.048, 0.667, 7.78], [3.734, 3.728, 5.846], [1.577, 9.613, 9.714], [0.396, 8.59, 7.562], [4.088, 7.032, 8.257], [5.14, 9.681, 6.728], [4.251, 5.845, 7.169], [2.943, 9.104, 13.322], [4.742, 7.996, 11.85], [7.622, 4.423, 12.475], [0.361, 7.348, 9.96], [1.126, 5.906, 12.106], [7.866, 5.01, 7.458], [4.957, 4.532, 6.531], [5.914, 10.472, 7.929], [8.151, 0.037, 9.286], [1.022, 4.642, 8.42], [4.654, 8.32, 7.467], [6.195, 1.57, 10.302], [6.333, 8.852, 10.027], [7.579, 8.41, 7.758], [7.849, 2.363, 8.197], [9.772, 1.846, 11.996], [9.134, 9.117, 5.686], [0.068, 0.485, 11.875], [1.551, 3.405, 7.508], [7.195, 4.329, 9.829], [1.189, 8.236, 8.911], [4.884, 10.649, 12.129], [-0.083, 6.733, 11.403], [8.935, 7.061, 18.001], [7.139, 3.821, 8.277], [2.651, 1.989, 13.753], [9.204, 5.132, 5.314], [1.713, 5.425, 13.54], [6.347, 9.361, 5.652], [3.873, 10.435, 6.055], [1.929, 4.542, 9.807], [5.722, 7.51, 10.684], [7.524, 7.031, 5.571], [6.864, 6.566, 11.242], [1.4, 1.856, 9.981], [2.306, 0.413, 6.196], [3.706, 0.705, 9.844], [7.704, 5.474, 5.909], [7.001, 9.549, 8.752], [0.225, 5.644, 5.702], [2.143, 3.384, 5.966], [7.676, 8.526, 6.133], [5.615, 3.677, 7.748], [6.231, 4.824, 5.502], [2.024, 1.841, 5.463], [4.9, 6.672, 9.577], [8.639, 2.047, 10.846], [0.423, 7.21, 5.246], [0.58, 5.734, 7.296], [1.295, 9.807, 5.531], [1.266, 4.502, 5.138], [0.193, 8.676, 5.971], [3.72, 3.05, 13.177], [7.738, 5.216, 11.089], [7.704, 1.548, 9.636], [9.262, 5.703, 10.958], [4.732, 1.254, 10.95], [3.058, 4.524, 13.233], [4.474, 9.236, 12.84], [8.946, 7.738, 21.906], [2.314, 8.684, 18.756], [7.196, 10.49, 23.679], [5.449, 9.202, 23.299], [3.659, 0.866, 19.986], [1.951, 5.218, 21.716], [8.937, 9.56, 14.847], [3.7, 2.808, 23.738], [5.51, 6.153, 18.099], [0.628, 4.546, 14.385], [9.585, 4.3, 17.544], [8.953, 3.959, 23.304], [0.198, 1.374, 22.205], [5.454, 5.21, 21.719], [0.202, 2.808, 23.733], [1.803, 1.013, 17.9], [0.186, 1.265, 20.022], [5.367, 3.447, 17.976], [8.947, 9.202, 23.298], [8.876, 10.688, 19.574], [3.694, 10.492, 23.674], [7.198, 8.05, 23.726], [3.658, 6.31, 20.074], [3.756, 3.743, 19.887], [5.182, 11.216, 17.815], [0.231, 6.418, 20.032], [7.198, 6.619, 22.199], [8.905, 7.862, 15.923], [7.439, 3.946, 19.594], [7.449, 9.322, 19.362], [5.622, 10.466, 19.574], [0.1, 3.874, 19.829], [1.751, 10.402, 19.564], [3.695, 8.052, 23.725], [3.698, 5.247, 23.671], [1.992, 4.896, 19.646], [2.342, 8.54, 15.139], [0.194, 10.493, 23.67], [3.697, 6.621, 22.199], [6.928, 7.608, 18.484], [7.261, 6.411, 20.08], [7.202, 2.806, 23.74], [3.699, 1.374, 22.211], [0.2, 5.249, 23.667], [3.745, 7.266, 18.213], [5.452, 10.46, 21.721], [1.949, 7.74, 21.901], [5.453, 3.956, 23.306], [1.951, 2.488, 21.917], [1.053, 10.169, 14.861], [5.448, 7.734, 21.909], [5.445, 9.124, 14.14], [1.946, 10.464, 21.716], [8.951, 5.213, 21.716], [1.951, 3.96, 23.302], [5.451, 2.485, 21.924], [2.078, 1.335, 15.493], [9.091, 1.081, 17.805], [8.949, 2.488, 21.92], [7.2, 1.371, 22.212], [7.162, 1.195, 20.116], [3.444, 10.329, 15.759], [0.13, 2.266, 15.992], [1.947, 9.204, 23.295], [3.909, 7.948, 16.351], [5.609, 4.729, 19.571], [0.197, 6.623, 22.194], [7.203, 5.246, 23.674], [8.942, 10.463, 21.719], [8.996, 5.091, 19.491], [0.503, 7.628, 18.388], [0.199, 8.053, 23.721], [8.775, 1.031, 15.629], [9.883, 7.816, 12.462], [-0.065, 9.321, 19.341], [8.798, 6.101, 15.194], [5.362, 9.707, 15.991], [6.638, 0.789, 15.542], [1.952, 3.52, 18.132], [3.656, 2.34, 18.324], [9.525, 4.294, 15.496], [1.977, 6.197, 18.05], [4.202, 2.625, 11.669], [0.397, 8.059, 16.42], [2.056, 6.723, 14.435], [5.75, 2.606, 16.132], [7.766, 3.178, 15.382], [0.171, 2.55, 18.174], [3.6, 2.451, 16.299], [5.119, 8.64, 18.87], [-0.118, 9.569, 13.244], [5.148, 3.006, 14.051], [7.061, 2.753, 13.327], [7.023, 8.408, 16.606]]}, "run_times": ["melt and quench of 2 cells with the learned potential PET-MAD, 64 runs (166 atoms): 2,356 to 4,833 s each on 4 vCPUs (AMD EPYC, Intel Xeon).", "r²SCAN relaxation, 128 runs (166 atoms): 92 to 1,070 s each on 16 vCPUs (AMD EPYC, Intel Xeon).", "HSE06 single point, 4 runs (166 atoms): 469 to 972 s each on 16 vCPUs (AMD EPYC, Intel Xeon)."]}